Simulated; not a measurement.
{"formula": "BaCaGa2Si2", "space_group": "P6_3/mmc", "property": "plasma frequency and Fermi velocity", "method": {"name": "r²SCAN", "program": "The DFT code and BoltzTraP2 26.3.1", "known_error": "In our tests on 28 metals, its plasma frequencies missed the measured ones by 13% in the median and were mostly too high, most of all in the magnets Fe and FeSn, at 1.7 and 2.6 times the measured."}, "notes": ["BoltzTraP2 interpolated the bands from 2904 irreducible k-points. The sums over the Fermi surface are at 300 K, without spin–orbit coupling. The plasma frequency is Drude's, unscreened. All electrons are taken to have one mean free path λ, which isn't calculated. Correlations that make electrons heavier are left out."], "structure": {"cell": {"a": 4.173, "c": 19.072}, "sites": [["Ba", "2a", 0, 0, 0], ["Ca", "2b", 0, 0, 0.25], ["Ga", "4f", "1/3", "2/3", 0.1473], ["Si", "4f", "1/3", "2/3", 0.6278]], "relaxed_in": "r²SCAN", "starting_structure": "a calculated one from the Open Quantum Materials Database"}, "values": {"plasma_frequency_eV": 3.36, "rms_fermi_velocity_1e5_m_per_s": 4.72, "resistivity_times_mean_free_path_1e-16_ohm_m2": 21.7, "lowest_plasma_frequency_eV": 2.84, "highest_plasma_frequency_eV": 3.59, "resistivity_times_mean_free_path_along_best_axis_1e-16_ohm_m2": 19.1, "resistivity_times_mean_free_path_along_worst_axis_1e-16_ohm_m2": 30.0}, "ground_state": {"method": "r²SCAN", "program": "dft", "energy_above_hull_meV_per_atom": 1, "magnetic_order": "none"}, "notes_on_the_results": {"notes": ["The plasma frequency is 3.59 eV in the ab plane and 2.84 along c, with a root mean square of 3.36. On their own k-mesh, these sums have 0.46 states per eV and atom at the Fermi level.", "The resistivity times λ is 19.1 × 10⁻¹⁶ Ω m² in the ab plane and 30.0 along c, with a harmonic mean of 21.7."]}, "run_times": {"this_property": ["r²SCAN single point with band energies (12 atoms, 200 k-points, bands at 32 k-points): 20 s on 4 vCPUs (AMD EPYC).", "r²SCAN single point with band energies, 9 runs (12 atoms, 200 k-points): from 14 s (bands at 90 k-points) to 48 s (bands at 1,452 k-points) on 16 vCPUs (AMD EPYC), summing to 3.9 min.", "BoltzTraP2, band interpolation and Boltzmann transport, 6 runs (12 atoms, 5 bands): from 5 s (32 irreducible k-points) to 1.7 min (2,904 irreducible k-points) on 4 vCPUs (AMD EPYC), summing to 2.4 min.", "r²SCAN single point with band energies, 2 runs (12 atoms, 200 k-points): 21 s (bands at 320 k-points) and 57 s (bands at 1,452 k-points) on 16 vCPUs (AMD EPYC).", "Together these used 95 vCPU-minutes."]}}